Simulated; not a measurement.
{"property": "binding of a point defect to a dislocation", "host": "AlAs", "host_structure": "zinc-blende", "dislocation": "90° Shockley partial", "burgers_vector": "1/6⟨112⟩, 2.32 Å long", "line": "⟨110⟩", "glide_plane": "{111}", "core": "As core", "form": "glide set, with the double-period reconstruction", "defect": "Ti in place of Al", "series": ["Substitutes for Al, and its vacancy, at the 90° Shockley partial (As core; double period) in AlAs, by defect", "Ti in place of Al at the dislocations of AlAs, by dislocation"], "definition": "The defect's energy in the perfect crystal less that at its best place found at the core, each over the same cell without it, so that a positive value means attraction. The defect is defined by the atoms added and removed, and may take any shape. The main value has the Fermi level at the middle of each method's own gap, and on each side the charge that HSE06 makes stable there, among those found. The cores' own bands keep their filling.", "cell": "A periodic cell of 576 atoms, 16.1 Å long along the line, has two straight dislocations of opposite sign, joined by a ribbon of intrinsic stacking fault. Each lies 20 Å from the nearest other, and the cell was strained to cancel its mean stress, except along the line. The two cores are chemically unlike, and can carry opposite charges, which shifts each one's electrostatic potential. One dislocation takes the defect.", "method": "Plane-wave PAW DFT in our DFT code, at 0 K, with no vibrations or spin–orbit coupling. Every run has a cutoff of 330 eV (the middle of its fade, and below the program's default for many elements), with our DFT code's larger frozen core for As, and Gaussian smearing of 0.01 eV. r²SCAN relaxed the structures, at its own lattice. The values in HSE06 and a dielectric-dependent r²SCAN hybrid (12.1% exact exchange, which is 1/ε∞ in r²SCAN) are single points on those. Each supercell's energy follows our DFT code's search for lower electronic states, magnetic ones included. The reference is a perfect supercell of 576 atoms with the same length along the line. Forces are under 0.02 eV/Å, at the k-point (¼, ¼, ¼). Charged cells have Kumagai and Oba's correction, with r²SCAN's static permittivity (a mean of 10.3), and the two cells are aligned by the potential at the atoms farthest from the cores. A charge counts only where our own test finds its carriers bound to the defect, and not spread through the cell or along a core. A carrier that only a hybrid's own relaxation would trap is missed.", "search": "At the core the learned potential PET-MAD made 65 relaxations, from unlike sites and from random leaps. At each charge of the main search another learned potential relaxed 45 starts. DFT relaxed 26 structures: the lowest of those and some sites picked for their strain or bonding, and at other charges its own lowest and some with a bond opened. The perfect crystal was searched likewise, with 3 in DFT.", "known_errors": "This kind of calculation missed its small check against measurements. In Si, r²SCAN binds neutral O 44% and neutral B 90% more strongly than measured, and neutral Au 53% more weakly, though measurements average over sites. A weaker check of sites, mostly against images of nitride alloys, passed with 9 of 10: in eight cases in GaN, AlN and diamond (four from one experiment) r²SCAN puts the solute on the observed side of the core, as its size alone would, and in GaN it picks the dislocation that gathers more Al, but not the one that gathers more Mg. Binding energies in other hosts, and the charge levels, are unchecked. In 15 repeats, a cell with 1.8 times the atoms changed r²SCAN's binding by 0.025 eV (3%) on average, and by up to 0.08 eV (20%) for a charged dopant in GaAs. In 5, a longer line changed it by 0.016 eV (1%) on average. In 29 random cases, two searches from different seeds, one twice as wide and neither with exchanges of atoms, gave main values within 0.05 eV in 25. For a vacancy and an interstitial in SiC they differed by 0.6 and 0.7 eV (19 and 66%). In 6 cases the energy at some charge differed by over 0.1 eV, so the other charges and the levels are less sure. On 67 bindings in 14 semiconductors, r²SCAN in VASP differed by 0.024 eV (2%) on average, and at most by 0.18 eV (43%), for Cu in InP. That leaves out five in which VASP ended in another spin state, and those in which it gave no value. In 58 tests of r²SCAN, PBEsol and RPBE on small cells, these settings gave forces within 0.5% of those at 600 eV with the default cores.", "doubts": ["A charged defect's binding here includes the electrostatic potential of a charged line, which depends on the distance to the other core, and in a real crystal on its screening."], "charge": {"at_the_core": -2, "in_the_perfect_crystal": 0}, "binding_energy_eV": {"r²SCAN": 1.21, "HSE06": 0.92, "dielectric-dependent r²SCAN hybrid": 1.08}, "agreement": "All find attraction. They span 0.29 eV, or 27% of their mean size.", "by_charge": {"+1": {"r²SCAN at the core": "changes the other dislocation's bonds, probably by passing carriers to it", "r²SCAN in the perfect crystal": "4 As at 2.47–2.48 Å, 0.0 μB"}, "0": {"r²SCAN at the core": "4 As at 2.52–2.58 Å, 1.0 μB", "r²SCAN in the perfect crystal": "4 As at 2.52 Å, 1.0 μB", "binding_eV": {"r²SCAN": 0.46, "HSE06": 0.43}}, "−1": {"r²SCAN at the core": "5 As at 2.35–2.87 Å, 0.0 μB", "r²SCAN in the perfect crystal": "4 As at 2.55 Å, 2.0 μB", "binding_eV": {"r²SCAN": 1.59, "HSE06": 1.21}}, "−2": {"r²SCAN at the core": "5 As at 2.57–2.94 Å, 1.0 μB", "r²SCAN in the perfect crystal": "not calculated"}, "−3": {"r²SCAN at the core": "5 As at 2.37–2.93 Å, 0.0 μB, but not stable while the clean core is neutral, so the core itself may hold these carriers", "r²SCAN in the perfect crystal": "not calculated"}}, "charge_levels": {"about": "Transitions between the charges that count, in eV above the perfect crystal's valence edge, so with no shallow, hydrogen-like ones. HSE06 has only the charges that r²SCAN makes stable, or nearly so, in or near its gap, at the core or in the crystal. The core's are given only within the window in which the clean core stays neutral, as judged by the clean array's bands and by opening a bond to trap two carriers. Here it's narrowed by a deeper trap, which separate runs found by relaxing a guest's charged form without the guest.", "r²SCAN": {"crystal's_gap": 1.81, "in_the_perfect_crystal": {"+1/0": 0.75, "0/−1": 1.54}, "window": [0.78, 0.96], "at_the_core": "none found", "binding_eV_with_the_Fermi_level_at_the_window's_ends": [0.96, 1.32]}, "HSE06": {"crystal's_gap": 2.09, "in_the_perfect_crystal": {"+1/0": 0.65, "0/−1": 1.69}, "window": [0.77, 1.23], "at_the_core": {"0/−2": 0.8}, "binding_eV_with_the_Fermi_level_at_the_window's_ends": [0.43, 1.29]}}, "by_place": {"about": "r²SCAN's binding at each unlike place that it relaxed, with the charge 0 there and in the perfect crystal. It leaves out 1 where the defect didn't hold that charge or the other dislocation changed, which may be lower.", "columns": ["x from the core's middle (Å)", "y", "the clean site's volume (% over the crystal's)", "nearest atoms", "binding (eV)"], "rows": [[-0.5, 0.7, 2.6, "4 As at 2.52–2.58 Å", 0.46], [1.1, 0.8, 2.5, "4 As at 2.53–2.56 Å", 0.4], [4.2, 0.6, 5.1, "4 As at 2.48–2.57 Å", 0.37], [-11.3, -9.3, 0.0, "4 As at 2.51–2.52 Å", -0.01, "between the dislocations"], [-2.1, -6.2, -3.6, "4 As at 2.48–2.50 Å", -0.09]]}, "structures_in_r²SCAN": {"about": "Of the main states. Atoms are given in Å from the guest, with z along the line, and at the core y normal to {111}. The crystal's nearest neighbours are 2.46 Å apart. A Löwdin charge depends on its basis, and suits only a comparison of the two places.", "clean_core": {"period_ang": 8.03, "in_8.03_ang_of_line": {"rings_of_3_4_5_or_7_atoms": {"5": 4, "7": 8}, "atoms_without_their_four_usual_neighbours": {"As bonded to 3 Al and 1 As": 4}}, "shortest_and_longest_bonds_ang": {"Al–As": [2.39, 2.56], "As–As": [2.51, 2.51]}, "least_and_greatest_bond_angle_deg": [94, 133]}, "at_the_core": {"ang_from_the_core's_middle": 3.3, "side": "level with its middle", "clean_site's_Voronoi_volume_percent_over_the_crystal's": -2.3, "clean_site's_neighbours": {"As": 4}, "electron's_potential_energy_at_the_clean_site_over_the_far_atoms'_eV": -0.3, "nearest_atoms": "5 As at 2.57–2.94 Å", "ang_off_its_site": 1.06, "host_atoms_that_moved_over_0.3_bonds": 3, "Lowdin_charge_e": 0.93, "moment_added_to_the_cell_muB": 1.0, "guest's_Hirshfeld_moment_muB": 0.89, "charge_correction_eV": 0.25, "atoms": ["Ti 0.00 0.00 0.00", "As -0.31 -0.83 2.42", "As 0.39 2.55 0.00", "As -0.36 -0.81 -2.43", "As -2.59 -0.72 0.06", "As 2.88 -0.61 0.00", "Al 0.19 -3.22 -2.08", "Al 0.22 -3.23 2.11", "Al -0.83 3.36 -2.00", "Al -0.80 3.39 2.02", "As 1.31 -3.93 0.01", "Al -3.78 0.17 -1.83", "Al -3.73 0.20 1.98", "Al 1.08 0.25 4.08", "Al -3.01 -3.15 0.06", "Al 0.80 0.19 -4.29", "Al 2.76 3.44 0.00"]}, "in_the_perfect_crystal": {"nearest_atoms": "4 As at 2.52 Å", "ang_off_its_site": 0.0, "host_atoms_that_moved_over_0.3_bonds": 0, "Lowdin_charge_e": 0.95, "moment_added_to_the_cell_muB": 1.0, "guest's_Hirshfeld_moment_muB": 0.91, "relaxation_volume_from_the_cell's_pressure_ang3": 5.6, "atoms": ["Ti 0.00 0.00 0.00", "As 1.20 -0.85 -2.04", "As -0.02 2.52 0.00", "As 1.20 -0.85 2.04", "As -2.38 -0.82 0.00", "Al 0.00 0.00 4.02", "Al 0.00 0.00 -4.02", "Al -2.32 -3.28 0.00", "Al 2.32 3.29 0.00", "Al 1.17 -3.30 -2.02", "Al 3.51 0.00 2.02", "Al 1.17 -3.30 2.02", "Al -1.17 3.31 2.02", "Al 3.51 0.00 -2.02", "Al -1.17 3.30 -2.02", "Al -3.51 0.00 2.02", "Al -3.51 0.00 -2.02"]}}, "run_times": ["r²SCAN relaxation of the host alone in the dipole's cell, with a search for lower electronic states, in our DFT code (576 atoms): 30 s on one H100.", "a search of a defect's sites and shapes, with the learned potential PET-MAD, 2 runs (576 atoms): 158 to 178 s each on 16 vCPUs (Intel Xeon).", "r²SCAN relaxation of the defect in the dipole's cell, with a search for lower electronic states, in our DFT code, 26 runs (576 atoms): 64 to 216 s each on one H100.", "relaxations with a learned potential, and not DFT, 8 runs (576 atoms): 4 to 15 s each on one shared H100.", "r²SCAN relaxation of the host after the guest has left, in the dipole's cell, with a search for lower electronic states, in our DFT code, 5 runs (576 atoms): 45 to 238 s each on one H100.", "HSE06 single point of the defect in the dipole's cell, with a search for lower electronic states, in our DFT code, 5 runs (576 atoms): 121 to 154 s each on one H100.", "HSE06 single point of the host alone in the dipole's cell, with a search for lower electronic states, in our DFT code (576 atoms): 49 s on one H100.", "r²SCAN relaxation of carriers that the clean core traps, in the dipole's cell, with a search for lower electronic states, in our DFT code, 2 runs (576 atoms): 32 to 213 s each on one H100.", "HSE06 single point of carriers that the clean core traps, in the dipole's cell, with a search for lower electronic states, in our DFT code (576 atoms): 50 s on one H100.", "dielectric-dependent r²SCAN hybrid single point of the defect in the dipole's cell, with a search for lower electronic states, in our DFT code (576 atoms): 169 s on one H100.", "dielectric-dependent r²SCAN hybrid single point of the host alone in the dipole's cell, with a search for lower electronic states, in our DFT code (576 atoms): 77 s on one H100.", "r²SCAN relaxation of the host alone in the perfect supercell, with a search for lower electronic states, in our DFT code (576 atoms): 24 s on one H100.", "r²SCAN relaxation of the defect in the perfect supercell, with a search for lower electronic states, in our DFT code, 3 runs (576 atoms): 47 to 77 s each on one H100.", "HSE06 single point of the defect in the perfect supercell, with a search for lower electronic states, in our DFT code, 3 runs (576 atoms): 61 to 315 s each on one H100.", "HSE06 single point of the host alone in the perfect supercell, with a search for lower electronic states, in our DFT code (576 atoms): 50 s on one H100.", "dielectric-dependent r²SCAN hybrid single point of the defect in the perfect supercell, with a search for lower electronic states, in our DFT code (576 atoms): 279 s on one H100.", "dielectric-dependent r²SCAN hybrid single point of the host alone in the perfect supercell, with a search for lower electronic states, in our DFT code (576 atoms): 72 s on one H100."]}